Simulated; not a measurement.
{"formula": "NaCrPuO6", "space_group": "P2_1/c", "property": "relaxed structure and formation energy", "method": {"name": "r²SCAN", "program": "dft", "known_error": "On compounds of Pa to Cm in our tests, with or without rVV10, it missed over 50 measured formation enthalpies by 0.07 to 0.08 eV per atom and 147 volumes by 2.2% on average."}, "notes": ["A learned potential took the relaxation's first steps, and DFT finished it. No distortion of lower symmetry was looked for, except any that an order of spins or orbitals brings, so the crystal may be unstable against one.", "The values with spin–orbit coupling rest on a further run, with no atom moved and the spins started along c. All the others leave it out. With Pa to Cm we haven't tested the coupling's effect on the formation energy against measurement, and it can differ much between functionals and between programs.", "The hull is built from a list of measured and predicted phases of these elements, in the same method. Most of those were relaxed by a learned potential and then loosely by DFT, which in a few left the potential's cell as it was.", "In our tests the cohesive energies of 22 transition metals missed by 0.4 eV per atom on average, and a compound carries its elements' errors in proportion.", "In our tests the cohesive energies of Th to Cm missed by up to 1 eV per atom.", "The density takes Pu's mass number as 244.", "A label such as O1 counts that element's sites, in the structure's order.", "Our list of phases has no other structure of this formula, so none was compared.", "A partly filled 5f shell has several states in r²SCAN, and a calculation can end in one that is up to 0.1 eV per atom above the lowest, with another gap and another ranking of the magnetic orders. An order of the 5f electrons can distort a crystal far more here than it really does: in our tests it strained a cubic one by 3.5%.", "The moments on plutonium are the spins alone, without the orbital moment, which opposes the spin and is usually as large or larger. The real moments on plutonium, and their order, may be quite different, or they may vanish.", "Plutonium has no stable isotope, so this crystal is radioactive.", "With spin–orbit coupling a gap in r²SCAN is usually too narrow, so it needn't be nearer the real one than the gap without.", "r²SCAN can choose the wrong magnetic order, or give one to a crystal that really has none."], "caution": "Some of these results are doubtful; see the notes after them.", "structure": {"cell": {"a": 5.105, "b": 11.474, "c": 8.895, "beta": 97.49}, "sites": [["Na", "4e", 0.22, 0.1898, 0.4928], ["Cr", "4e", 0.291, 0.6704, 0.7187], ["Pu", "4e", 0.2703, 0.5741, 0.3354], ["O", "4e", 0.0209, 0.0564, 0.2987], ["O", "4e", 0.0891, 0.6141, 0.5786], ["O", "4e", 0.1233, 0.7194, 0.8501], ["O", "4e", 0.4257, 0.1061, 0.0427], ["O", "4e", 0.4268, 0.7094, 0.1622], ["O", "4e", 0.4734, 0.0806, 0.7076]], "relaxed_in": "r²SCAN", "before_relaxation": {"source": "a calculated one from the Alexandria database", "space_group": "P-31c", "cell": {"a": 5.311, "c": 10.283}, "sites": [["Na", "2b", 0, 0, 0], ["Cr", "2c", "1/3", "2/3", 0.25], ["Pu", "2d", "2/3", "1/3", 0.25], ["O", "12i", 0.0043, 0.3709, 0.1476]]}}, "values": {"formation_energy_eV_per_atom": -2.38, "energy_above_hull_meV_per_atom": 11, "cohesive_energy_eV_per_atom": 5.14, "band_gap_eV": 1.06, "gap_is_direct": true, "least_direct_gap_eV": 1.06, "density_g_per_cm3": 5.34, "volume_Å3_per_atom": 14.35, "magnetic_order": "ferromagnetic", "kind_of_order_is_decided_in_this_method": false, "net_moment_μB_per_formula_unit": 3.0, "formation_energy_with_spin_orbit_eV_per_atom": -2.396, "band_gap_with_spin_orbit_eV": 0.81, "dimensions_of_bonding": 3, "is_polar": false, "nearest_neighbours_Å": {"Cr–O": 1.64, "Pu–O": 1.79, "Na–O": 2.4}, "neighbours": {"Na": "6 O at 2.40 to 2.77 Å", "Cr": "4 O (2 at 1.64 and 2 at 1.65 Å) [CrO₄ tetrahedron, angles 102 to 114°]", "Pu": "6 O (2 at 1.79 to 1.81 and 4 at 2.40 to 2.50 Å, the nearest two 173° apart) [1 more O at 2.81 Å]", "O1 and O4": "1 Pu at 1.79 to 1.81 Å and 1 Na at 2.43 to 2.58 Å", "O2 and O6": "1 Cr at 1.64 to 1.65 Å, 1 Pu at 2.41 to 2.50 Å and 1 Na at 2.50 to 2.77 Å", "O3 and O5": "1 Cr at 1.64 to 1.65 Å, 1 Na at 2.40 to 2.42 Å and 1 Pu at 2.40 to 2.49 Å"}, "shortest_distances_of_other_pairs_Å": {"Cr–Pu": 3.12, "Na–Cr": 3.35, "Na–Pu": 3.83, "Pu–Pu": 3.9}, "lowest_mixture_of_other_formulas": [{"formula": "CrPuO6", "space_group": "P-1", "share_of_atoms": 0.444, "formation_energy_eV_per_atom": -2.231, "structure_is_from": "our own calculations"}, {"formula": "Na2CrO4", "space_group": "Cmcm", "share_of_atoms": 0.389, "formation_energy_eV_per_atom": -2.063, "structure_is_from": "the Materials Project"}, {"formula": "PuO2", "space_group": "Fm-3m", "share_of_atoms": 0.167, "formation_energy_eV_per_atom": -3.581, "structure_is_from": "the Materials Project"}], "energy_above_that_mixture_meV_per_atom": 11}, "notes_on_the_results": {"notes": ["The crystal's relaxation began in space group P-31c with 18 atoms in the primitive cell, and didn't keep that symmetry.", "Through its 6 O, Na shares an edge with 1 Pu, and corners with 4 Cr and 4 Pu. Through its 4 O, Cr shares an edge with 1 Pu, and corners with 4 Na and 2 Pu. Through its 6 O, Pu shares edges with 1 Na and 1 Cr, and corners with 4 Na and 2 Cr.", "The formation energy is relative to bcc Na, antiferromagnetic bcc Cr, distorted δ-Pu (not its usual form, antiferromagnetic in r²SCAN, unlike the real metal) and O₂ molecules.", "The magnetic order is undecided, since the lowest states are too close to rank with confidence.", "The gap depends on the order: in r²SCAN and on the same k-points, another state, with opposed spins and no net moment, has a gap that is 0.07 eV wider.", "The band gap is direct, at a point near k = (0.06, 0, −0.25). Both edges of the gap belong to the majority spin. The valence bands are as high at Γ, to within 0.01 eV. The conduction bands are as low at a point near k = (0, 0.37, 0), to within 0.01 eV. r²SCAN puts the filled 5f levels of plutonium too high and the empty ones too low, so the real gap may be much wider than r²SCAN's, as it was by 1.5 to 2 eV in our tests of three dioxides. Here k is in the reciprocal axes of the conventional cell.", "Its band edges weren't searched for again with spin–orbit coupling, so its gap with that may be too wide."]}, "run_times": {"relaxation_and_ground_state": ["The learned potential PET-OMat, first guess at the structure, which DFT may not use (18 atoms): 11 s on 4 vCPUs (AMD EPYC).", "r²SCAN single point, 32 runs: from 19 s (18 atoms, 108 k-points, light settings) to 34 min (36 atoms, 96 k-points, spin-polarised) on 4 vCPUs, summing to 1.9 h.", "r²SCAN single point, 51 runs (spin-polarised): from 17 s (18 atoms, 75 k-points, light settings) to 12 min (72 atoms, 40 k-points) on 16 vCPUs, summing to 1.8 h.", "r²SCAN single point (72 atoms, 24 k-points, spin-polarised, light settings): 34 min on 32 vCPUs (Intel Xeon).", "r²SCAN relaxation, 23 runs (spin-polarised): from 36 s (18 atoms, 196 k-points, 2 steps) to 79 min (72 atoms, 24 k-points, 37 steps) on 16 vCPUs (Intel Xeon), summing to 5.0 h.", "r²SCAN relaxation (36 atoms, 84 k-points, spin-polarised, 16 steps): 57 min on 32 vCPUs (Intel Xeon).", "r²SCAN single point, with its SCF unconverged (72 atoms, 24 k-points, spin-polarised, light settings): 10 min on 16 vCPUs (Intel Xeon).", "r²SCAN relaxation, with its SCF unconverged (36 atoms, 84 k-points, spin-polarised): 7.1 min on 16 vCPUs (Intel Xeon).", "r²SCAN single point with band energies, 2 runs (36 atoms, 96 k-points, spin-polarised): 4.3 min (bands at 32 k-points) and 4.6 min (bands at 72 k-points) on 16 vCPUs (Intel Xeon).", "r²SCAN single point with band energies, 2 runs (36 atoms, spin-polarised): 7.9 min (12 k-points, bands at 16 k-points) and 23 min (96 k-points, bands at 10 k-points) on 4 vCPUs (Intel Xeon).", "r²SCAN+SOC single point with band energies (36 atoms, 12 k-points, bands at 16 k-points): 26 min on 4 vCPUs (Intel Xeon).", "Together these used 175 vCPU-hours."]}}